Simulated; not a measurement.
{"material": "amorphous Al₂Sn₂O₇ on AlGaAs₂", "family": "amorphous insulators on silicon, germanium and other cubic channels", "design": {"channel": "AlGaAs2", "host": "Sn", "guest": "Al", "share": 0.5, "nitrogen": 0}, "what": "one periodic stack of amorphous Al₂Sn₂O₇ and AlGaAs₂(001), with two interfaces", "formula": "Al50Ga24Sn26As40O103", "method": "A stack is periodic, with two abrupt interfaces on AlGaAs₂(001), and has no native oxide, interlayer, hydrogen or fixed charge. Both of the channel's faces end in Al and Ga. The insulator has just enough extra anions to take the electrons of the faces' cut bonds. The channel is an unstrained, ordered cell of eight atoms, and not a random alloy. The insulator was melted and quenched between the faces by the learned potential PET-MAD, with every mass set to 25 u, under restraints that keep the channel whole, its back bonds free of anions, the anions apart and the film unpolarised. Then r²SCAN relaxed it for up to about eight steps at one k-point, with the channel's inner planes held, and lined up the two sides by the potentials at their atoms. The insulator's edges are medians over 6 cells of the glass alone, which PET-MAD quenched and r²SCAN relaxed. They are from PBE0 with 1/ε∞ of exact exchange, in one snapshot of PET-MAD's zero-point and 300 K vibrations. The channel's edges are HSE06's at r²SCAN's lattice, with the valence edge raised as spin–orbit coupling raises r²SCAN's. The code is our DFT code, but for the channel's lattice and spin–orbit shift and the glass's ε∞, which are VASP's.", "check_against_measurements": {"summary": "This method failed its check, against internal photoemission from one group on 12 channels and photoemission from seven groups on silicon. Between channels, a change in the insulator's conduction edge over the channel's valence edge was 0.68 eV off (root mean square), where 0.5 was allowed and predicting no change gives 0.70. A change of insulator was 0.69 eV off for electrons, against 0.64, and 0.87 for holes, against 0.92. Without silica, both were about twice as far off as predicting no change. Against internal photoemission, the conduction edges of insulators other than silica lay 0.5 eV too low on silicon, on average, and 0.5 eV too high on germanium. Barriers for holes were 0.7 eV too high on average, and Al₂O₃'s and HfO₂'s on silicon 0.9 to 2.3 eV too high. Nine of the alloy channels weren't compared, SiGe among them. The channel's gap, which the barrier for electrons subtracts, is unchecked, as are the density, the permittivity and the bonds.", "properties": {}}, "caveats": ["The potential feels no long-range field, and it sets where the ions near the interface end up, and so the interface's dipole. Melting eight pairs again in r²SCAN moved their mean barriers by up to 0.7 eV, and the standard errors leave that out.", "A stack has a gap if r²SCAN gives it over 0.3 eV at its one k-point. The others are averaged in, and the mean is unsound if they are the majority.", "By our own rule, a cell is partly crystallised if its cations' strongest Bragg peak is over half a perfect crystal's. Glassy ones have 0.15 to 0.4 of it, and some lie between.", "The hybrid's gaps of these glasses can miss those of real films by about 2 eV either way. Silica's is 9.9 eV against a measured 8.9 (Afanas'ev and Stesmans, 2000)."], "this_stack": {"electron_barrier_ev": null, "hole_barrier_ev": null, "r2scan_gap_at_one_k_point_ev": 0.03}, "mean_of_all_stacks": {"electron_barrier_ev": null, "hole_barrier_ev": null, "percent_with_a_gap": 0.0}, "partly_crystallised": false, "strongest_bragg_peak_of_the_cations": 0.214, "mean_atom_of_the_channel_faces": {"bonds_to_insulator_anions": 2.312, "bonds_to_insulator_cations": 0.312, "bonds_along_the_face": 0.0, "share_with_under_four_bonds": 0.0}, "largest_force_left_ev_angstrom": 0.081, "quench_ps": 13.8, "structure_from_learned_potential": {"lattice_angstrom": [[11.347, 0.0, 0.0], [0.0, 11.347, 0.0], [0.0, 0.0, 31.684]], "sites_fractional": [["Al", 0.99, 0.0089, 0.4423], ["Ga", 0.2746, 0.2676, 0.439], ["Al", 0.0197, 0.4908, 0.4763], ["Ga", 0.2746, 0.7845, 0.4383], ["Al", 0.4801, 0.9768, 0.4586], ["Ga", 0.7813, 0.2991, 0.4484], ["Al", 0.4712, 0.4895, 0.4522], ["Ga", 0.7848, 0.7703, 0.451], ["As", 0.1183, 0.3854, 0.4073], ["As", 0.3932, 0.1223, 0.402], ["As", 0.1223, 0.8855, 0.3982], ["As", 0.3813, 0.6285, 0.4004], ["As", 0.6246, 0.3902, 0.4058], ["As", 0.8711, 0.1431, 0.4021], ["As", 0.6266, 0.8763, 0.4092], ["As", 0.8932, 0.6192, 0.4103], ["Al", 0.0065, 0.2586, 0.3586], ["Ga", 0.2583, 0.0088, 0.3578], ["Al", 0.998, 0.7472, 0.3594], ["Ga", 0.2468, 0.5016, 0.3595], ["Al", 0.5085, 0.2547, 0.3591], ["Ga", 0.746, 0.0028, 0.3606], ["Al", 0.5092, 0.7535, 0.3589], ["Ga", 0.7564, 0.5105, 0.3615], ["As", 0.1246, 0.125, 0.3134], ["As", 0.3754, 0.375, 0.3134], ["As", 0.1246, 0.625, 0.3134], ["As", 0.3754, 0.875, 0.3134], ["As", 0.6246, 0.125, 0.3134], ["As", 0.8754, 0.375, 0.3134], ["As", 0.6246, 0.625, 0.3134], ["As", 0.8754, 0.875, 0.3134], ["Al", 0.0, 0.0, 0.2686], ["Ga", 0.25, 0.25, 0.2686], ["Al", 0.0, 0.5, 0.2686], ["Ga", 0.25, 0.75, 0.2686], ["Al", 0.5, 0.0, 0.2686], ["Ga", 0.75, 0.25, 0.2686], ["Al", 0.5, 0.5, 0.2686], ["Ga", 0.75, 0.75, 0.2686], ["As", 0.1246, 0.375, 0.2238], ["As", 0.3754, 0.125, 0.2238], ["As", 0.1246, 0.875, 0.2238], ["As", 0.3754, 0.625, 0.2238], ["As", 0.6246, 0.375, 0.2238], ["As", 0.8754, 0.125, 0.2238], ["As", 0.6246, 0.875, 0.2238], ["As", 0.8754, 0.625, 0.2238], ["Al", 0.0, 0.25, 0.1791], ["Ga", 0.25, 0.0, 0.1791], ["Al", 0.0, 0.75, 0.1791], ["Ga", 0.25, 0.5, 0.1791], ["Al", 0.5, 0.25, 0.1791], ["Ga", 0.75, 0.0, 0.1791], ["Al", 0.5, 0.75, 0.1791], ["Ga", 0.75, 0.5, 0.1791], ["As", 0.1246, 0.125, 0.1343], ["As", 0.3754, 0.375, 0.1343], ["As", 0.1246, 0.625, 0.1343], ["As", 0.3754, 0.875, 0.1343], ["As", 0.6246, 0.125, 0.1343], ["As", 0.8754, 0.375, 0.1343], ["As", 0.6246, 0.625, 0.1343], ["As", 0.8754, 0.875, 0.1343], ["Al", 0.9967, 0.0036, 0.0918], ["Ga", 0.2509, 0.2507, 0.0861], ["Al", 0.002, 0.4956, 0.0844], ["Ga", 0.251, 0.7456, 0.0907], ["Al", 0.5072, 0.9983, 0.088], ["Ga", 0.7552, 0.2463, 0.0861], ["Al", 0.5031, 0.495, 0.0895], ["Ga", 0.7512, 0.7483, 0.0871], ["As", 0.1238, 0.3647, 0.035], ["As", 0.3906, 0.1315, 0.0456], ["As", 0.1175, 0.8721, 0.0531], ["As", 0.3799, 0.6268, 0.0491], ["As", 0.6181, 0.3633, 0.0455], ["As", 0.8963, 0.1262, 0.0418], ["As", 0.6292, 0.8737, 0.0403], ["As", 0.8751, 0.6256, 0.041], ["Al", 0.0432, 0.2056, 0.9777], ["Ga", 0.2591, 0.9881, 0.0139], ["Al", 0.0036, 0.765, 0.9991], ["Ga", 0.277, 0.4884, 0.0012], ["Al", 0.4838, 0.2608, 0.9857], ["Ga", 0.7958, 0.9739, 0.0006], ["Al", 0.4814, 0.7591, 0.9953], ["Ga", 0.7133, 0.5183, 0.0027], ["O", 0.0542, 0.7364, 0.7038], ["O", 0.2872, 0.6956, 0.5728], ["O", 0.0482, 0.6375, 0.5047], ["O", 0.4027, 0.4834, 0.7385], ["Al", 0.0444, 0.4249, 0.8309], ["Sn", 0.8869, 0.8959, 0.9097], ["O", 0.2901, 0.2279, 0.571], ["O", 0.2761, 0.1038, 0.635], ["O", 0.5439, 0.5024, 0.8893], ["O", 0.1479, 0.879, 0.5209], ["O", 0.6015, 0.2639, 0.9463], ["O", 0.7558, 0.4401, 0.7367], ["Al", 0.7776, 0.4863, 0.79], ["O", 0.1673, 0.0956, 0.981], ["O", 0.7805, 0.2648, 0.8853], ["O", 0.8922, 0.1077, 0.625], ["O", 0.574, 0.6178, 0.7147], ["O", 0.0839, 0.1513, 0.7724], ["Sn", 0.0826, 0.6179, 0.7524], ["O", 0.4995, 0.3133, 0.5335], ["O", 0.5853, 0.0472, 0.798], ["Al", 0.1852, 0.0867, 0.8091], ["O", 0.7467, 0.9477, 0.6494], ["O", 0.4575, 0.8314, 0.5841], ["Sn", 0.5923, 0.9413, 0.9256], ["O", 0.2917, 0.6997, 0.4903], ["Al", 0.3377, 0.318, 0.5243], ["O", 0.7027, 0.2465, 0.5789], ["O", 0.5451, 0.2779, 0.8502], ["O", 0.4436, 0.7298, 0.9394], ["Al", 0.8074, 0.8771, 0.7465], ["Sn", 0.5324, 0.8652, 0.8057], ["O", 0.7194, 0.8471, 0.8889], ["O", 0.9302, 0.7292, 0.8909], ["Sn", 0.2511, 0.1322, 0.9216], ["O", 0.5789, 0.0736, 0.4897], ["Sn", 0.4053, 0.1511, 0.6732], ["Sn", 0.5754, 0.4435, 0.7343], ["O", 0.7904, 0.7729, 0.7078], ["O", 0.7294, 0.2316, 0.7805], ["O", 0.3918, 0.5072, 0.8286], ["O", 0.823, 0.5643, 0.6664], ["Sn", 0.0919, 0.1888, 0.7082], ["O", 0.1115, 0.7237, 0.9656], ["Al", 0.1766, 0.1877, 0.6066], ["O", 0.1068, 0.2387, 0.926], ["Sn", 0.6845, 0.1667, 0.8399], ["Al", 0.0637, 0.674, 0.8665], ["O", 0.5068, 0.8644, 0.5023], ["O", 0.7756, 0.0226, 0.7305], ["O", 0.757, 0.0068, 0.9452], ["Al", 0.5028, 0.2121, 0.9033], ["Al", 0.8206, 0.0614, 0.6755], ["O", 0.3469, 0.464, 0.5497], ["Sn", 0.1753, 0.0619, 0.5205], ["O", 0.4016, 0.89, 0.8436], ["O", 0.9117, 0.8856, 0.4626], ["O", 0.8627, 0.1194, 0.8329], ["O", 0.5841, 0.7089, 0.8345], ["Sn", 0.6533, 0.6119, 0.652], ["Al", 0.3397, 0.9604, 0.742], ["O", 0.0565, 0.71, 0.8074], ["O", 0.8865, 0.408, 0.4839], ["O", 0.8364, 0.3372, 0.6524], ["Al", 0.3922, 0.096, 0.5896], ["Al", 0.7897, 0.7982, 0.5651], ["O", 0.781, 0.7215, 0.613], ["O", 0.0644, 0.524, 0.8698], ["O", 0.273, 0.2253, 0.7123], ["O", 0.0891, 0.0783, 0.5797], ["O", 0.8137, 0.7425, 0.513], ["O", 0.3292, 0.9225, 0.4654], ["Sn", 0.8139, 0.3612, 0.5425], ["O", 0.9568, 0.3214, 0.5729], ["O", 0.3453, 0.8548, 0.9941], ["O", 0.4157, 0.1498, 0.9489], ["O", 0.3676, 0.3826, 0.4679], ["O", 0.2682, 0.9423, 0.9185], ["O", 0.9921, 0.0509, 0.6942], ["Al", 0.2988, 0.4851, 0.7827], ["O", 0.7634, 0.4496, 0.9556], ["Sn", 0.5315, 0.4877, 0.5503], ["Sn", 0.9916, 0.8041, 0.5117], ["O", 0.6917, 0.168, 0.6821], ["O", 0.9026, 0.8612, 0.9756], ["Sn", 0.9196, 0.2305, 0.7871], ["Al", 0.6033, 0.1986, 0.531], ["O", 0.0419, 0.0883, 0.484], ["Al", 0.8732, 0.4313, 0.6986], ["Al", 0.7558, 0.3069, 0.9392], ["Al", 0.9762, 0.9846, 0.605], ["O", 0.3185, 0.0017, 0.5513], ["O", 0.5196, 0.5854, 0.6035], ["O", 0.7049, 0.4828, 0.5646], ["O", 0.2634, 0.2006, 0.4937], ["Al", 0.0203, 0.8631, 0.8037], ["O", 0.1936, 0.7615, 0.8795], ["O", 0.9958, 0.0294, 0.9064], ["O", 0.7051, 0.8455, 0.7878], ["O", 0.2071, 0.944, 0.7164], ["O", 0.8274, 0.6196, 0.8075], ["O", 0.1404, 0.4393, 0.5075], ["O", 0.8994, 0.8846, 0.8365], ["Al", 0.3637, 0.2212, 0.7597], ["O", 0.1522, 0.9341, 0.8163], ["O", 0.4639, 0.0471, 0.7195], ["O", 0.7278, 0.2543, 0.5014], ["O", 0.5368, 0.5588, 0.4944], ["O", 0.5508, 0.7589, 0.652], ["O", 0.6806, 0.9054, 0.5659], ["O", 0.9982, 0.8764, 0.6467], ["O", 0.1408, 0.4702, 0.7887], ["Al", 0.414, 0.705, 0.6151], ["Al", 0.061, 0.9031, 0.7041], ["O", 0.4832, 0.2542, 0.6324], ["Al", 0.4056, 0.3517, 0.8453], ["O", 0.0839, 0.2545, 0.6454], ["O", 0.5326, 0.0895, 0.564], ["O", 0.5819, 0.6166, 0.9856], ["Al", 0.537, 0.5614, 0.8381], ["O", 0.414, 0.4014, 0.9792], ["O", 0.62, 0.4813, 0.7987], ["O", 0.5095, 0.2635, 0.7383], ["Sn", 0.9517, 0.1927, 0.89], ["Sn", 0.6589, 0.2898, 0.6377], ["O", 0.2381, 0.0859, 0.8608], ["O", 0.609, 0.4363, 0.6682], ["O", 0.5861, 0.0838, 0.8851], ["O", 0.3248, 0.3215, 0.7978], ["O", 0.965, 0.891, 0.7533], ["O", 0.3336, 0.68, 0.6619], ["O", 0.3596, 0.2812, 0.8912], ["O", 0.8989, 0.2358, 0.9529], ["O", 0.944, 0.2797, 0.725], ["Sn", 0.777, 0.7535, 0.8395], ["Sn", 0.263, 0.7671, 0.9407], ["O", 0.3181, 0.0808, 0.7788], ["O", 0.9256, 0.8815, 0.5655], ["O", 0.2608, 0.6351, 0.7572], ["Al", 0.2557, 0.9118, 0.8622], ["Al", 0.5774, 0.9688, 0.5325], ["Sn", 0.6316, 0.1223, 0.7418], ["Sn", 0.3448, 0.8321, 0.5312], ["Sn", 0.2229, 0.5786, 0.5299], ["Al", 0.9376, 0.2572, 0.6219], ["O", 0.9948, 0.5093, 0.7173], ["O", 0.2903, 0.5729, 0.9503], ["O", 0.9005, 0.4017, 0.8056], ["O", 0.4267, 0.8294, 0.7529], ["Sn", 0.9026, 0.7272, 0.665], ["O", 0.0422, 0.2686, 0.8415], ["Sn", 0.3998, 0.6668, 0.7178], ["Sn", 0.5971, 0.9082, 0.6245], ["Sn", 0.4681, 0.5471, 0.9413], ["O", 0.4677, 0.018, 0.635]]}, "structure_after_r2scan": {"lattice_angstrom": [[11.347, 0.0, 0.0], [0.0, 11.347, 0.0], [0.0, 0.0, 31.684]], "sites_fractional": [["Al", 0.9845, 0.0021, 0.4421], ["Ga", 0.27, 0.2615, 0.4386], ["Al", 0.0124, 0.4838, 0.4756], ["Ga", 0.2687, 0.779, 0.4375], ["Al", 0.4741, 0.9692, 0.458], ["Ga", 0.7758, 0.2919, 0.4482], ["Al", 0.4668, 0.4828, 0.4517], ["Ga", 0.7794, 0.7643, 0.4511], ["As", 0.1161, 0.3816, 0.4071], ["As", 0.3902, 0.1182, 0.4021], ["As", 0.119, 0.8829, 0.3982], ["As", 0.3784, 0.6253, 0.4007], ["As", 0.6221, 0.3864, 0.406], ["As", 0.8669, 0.1391, 0.4025], ["As", 0.6245, 0.8723, 0.409], ["As", 0.8889, 0.6156, 0.4102], ["Al", 0.0031, 0.2547, 0.3588], ["Ga", 0.2558, 0.0061, 0.3575], ["Al", 0.9957, 0.7445, 0.3593], ["Ga", 0.245, 0.4992, 0.3593], ["Al", 0.5062, 0.252, 0.3592], ["Ga", 0.7439, 0.9998, 0.3603], ["Al", 0.5064, 0.7507, 0.3588], ["Ga", 0.7536, 0.5066, 0.3611], ["As", 0.1246, 0.125, 0.3134], ["As", 0.3754, 0.375, 0.3134], ["As", 0.1246, 0.625, 0.3134], ["As", 0.3754, 0.875, 0.3134], ["As", 0.6246, 0.125, 0.3134], ["As", 0.8754, 0.375, 0.3134], ["As", 0.6246, 0.625, 0.3134], ["As", 0.8754, 0.875, 0.3134], ["Al", 0.0, 0.0, 0.2686], ["Ga", 0.25, 0.25, 0.2686], ["Al", 0.0, 0.5, 0.2686], ["Ga", 0.25, 0.75, 0.2686], ["Al", 0.5, 0.0, 0.2686], ["Ga", 0.75, 0.25, 0.2686], ["Al", 0.5, 0.5, 0.2686], ["Ga", 0.75, 0.75, 0.2686], ["As", 0.1246, 0.375, 0.2238], ["As", 0.3754, 0.125, 0.2238], ["As", 0.1246, 0.875, 0.2238], ["As", 0.3754, 0.625, 0.2238], ["As", 0.6246, 0.375, 0.2238], ["As", 0.8754, 0.125, 0.2238], ["As", 0.6246, 0.875, 0.2238], ["As", 0.8754, 0.625, 0.2238], ["Al", 0.0, 0.25, 0.1791], ["Ga", 0.25, 0.0, 0.1791], ["Al", 0.0, 0.75, 0.1791], ["Ga", 0.25, 0.5, 0.1791], ["Al", 0.5, 0.25, 0.1791], ["Ga", 0.75, 0.0, 0.1791], ["Al", 0.5, 0.75, 0.1791], ["Ga", 0.75, 0.5, 0.1791], ["As", 0.1246, 0.125, 0.1343], ["As", 0.3754, 0.375, 0.1343], ["As", 0.1246, 0.625, 0.1343], ["As", 0.3754, 0.875, 0.1343], ["As", 0.6246, 0.125, 0.1343], ["As", 0.8754, 0.375, 0.1343], ["As", 0.6246, 0.625, 0.1343], ["As", 0.8754, 0.875, 0.1343], ["Al", 0.9945, 0.0057, 0.0914], ["Ga", 0.2482, 0.253, 0.0867], ["Al", 0.9999, 0.4956, 0.0846], ["Ga", 0.2492, 0.748, 0.0914], ["Al", 0.5057, 0.9992, 0.0882], ["Ga", 0.7533, 0.2468, 0.0869], ["Al", 0.5019, 0.4963, 0.0894], ["Ga", 0.7495, 0.7487, 0.0876], ["As", 0.1191, 0.363, 0.0345], ["As", 0.3873, 0.1333, 0.0457], ["As", 0.1145, 0.8717, 0.0524], ["As", 0.3749, 0.6267, 0.0483], ["As", 0.6158, 0.3633, 0.0443], ["As", 0.8911, 0.1279, 0.0407], ["As", 0.6241, 0.8717, 0.0403], ["As", 0.8708, 0.6245, 0.0407], ["Al", 0.0337, 0.2062, 0.978], ["Ga", 0.2543, 0.99, 0.0135], ["Al", 0.9969, 0.766, 0.9991], ["Ga", 0.2703, 0.4872, 0.001], ["Al", 0.4758, 0.26, 0.9848], ["Ga", 0.7868, 0.9747, 0.0014], ["Al", 0.4749, 0.7597, 0.9946], ["Ga", 0.7085, 0.5228, 0.0009], ["O", 0.0429, 0.7308, 0.7037], ["O", 0.2789, 0.6879, 0.5722], ["O", 0.0407, 0.6295, 0.5062], ["O", 0.3896, 0.4788, 0.7383], ["Al", 0.0294, 0.4245, 0.8316], ["Sn", 0.8723, 0.8936, 0.9114], ["O", 0.2782, 0.2202, 0.5703], ["O", 0.2671, 0.097, 0.6344], ["O", 0.5316, 0.5005, 0.8892], ["O", 0.1414, 0.8724, 0.5203], ["O", 0.5919, 0.2639, 0.945], ["O", 0.7427, 0.436, 0.7368], ["Al", 0.7633, 0.4867, 0.7898], ["O", 0.1594, 0.097, 0.9806], ["O", 0.7698, 0.2646, 0.8843], ["O", 0.881, 0.1004, 0.6246], ["O", 0.5599, 0.6114, 0.7134], ["O", 0.0701, 0.1479, 0.7725], ["Sn", 0.0678, 0.6143, 0.7533], ["O", 0.4898, 0.3032, 0.5341], ["O", 0.572, 0.0432, 0.7979], ["Al", 0.1704, 0.0825, 0.8091], ["O", 0.7359, 0.9402, 0.6473], ["O", 0.4476, 0.8244, 0.5834], ["Sn", 0.5817, 0.9437, 0.9274], ["O", 0.284, 0.6925, 0.4896], ["Al", 0.3287, 0.3108, 0.5238], ["O", 0.6932, 0.2379, 0.5789], ["O", 0.5323, 0.276, 0.849], ["O", 0.4358, 0.7301, 0.9382], ["Al", 0.792, 0.869, 0.7466], ["Sn", 0.5171, 0.8619, 0.8054], ["O", 0.7052, 0.8462, 0.8896], ["O", 0.9163, 0.73, 0.8901], ["Sn", 0.2404, 0.1299, 0.9214], ["O", 0.571, 0.0656, 0.4898], ["Sn", 0.3946, 0.1436, 0.6732], ["Sn", 0.5623, 0.4384, 0.7342], ["O", 0.7774, 0.7644, 0.7076], ["O", 0.717, 0.227, 0.7795], ["O", 0.3784, 0.5027, 0.8279], ["O", 0.8108, 0.5562, 0.6663], ["Sn", 0.0792, 0.1814, 0.7086], ["O", 0.1006, 0.727, 0.9634], ["Al", 0.166, 0.1797, 0.6065], ["O", 0.0944, 0.2347, 0.925], ["Sn", 0.6724, 0.165, 0.8399], ["Al", 0.0515, 0.6733, 0.8677], ["O", 0.4978, 0.8556, 0.5016], ["O", 0.7583, 0.0123, 0.729], ["O", 0.7482, 0.0076, 0.9451], ["Al", 0.4911, 0.2113, 0.9028], ["Al", 0.807, 0.0528, 0.6748], ["O", 0.3379, 0.4568, 0.5489], ["Sn", 0.1676, 0.0567, 0.5207], ["O", 0.3817, 0.8882, 0.8402], ["O", 0.9076, 0.8772, 0.4618], ["O", 0.8499, 0.117, 0.8323], ["O", 0.5674, 0.7068, 0.8347], ["Sn", 0.6424, 0.6049, 0.6516], ["Al", 0.3241, 0.9551, 0.7422], ["O", 0.0427, 0.7073, 0.8078], ["O", 0.8793, 0.4004, 0.4839], ["O", 0.8259, 0.3295, 0.653], ["Al", 0.3837, 0.0888, 0.5896], ["Al", 0.7834, 0.7893, 0.5647], ["O", 0.7745, 0.712, 0.6125], ["O", 0.0492, 0.5236, 0.8703], ["O", 0.26, 0.2202, 0.7114], ["O", 0.0793, 0.07, 0.5798], ["O", 0.808, 0.7347, 0.5126], ["O", 0.323, 0.9177, 0.4644], ["Sn", 0.8043, 0.353, 0.5421], ["O", 0.9461, 0.3146, 0.5732], ["O", 0.339, 0.8549, 0.9933], ["O", 0.4057, 0.1498, 0.9484], ["O", 0.3631, 0.3754, 0.4673], ["O", 0.2587, 0.9411, 0.9179], ["O", 0.9761, 0.0461, 0.6948], ["Al", 0.2844, 0.4802, 0.7825], ["O", 0.7538, 0.4521, 0.9535], ["Sn", 0.5221, 0.4785, 0.5501], ["Sn", 0.9856, 0.7968, 0.5112], ["O", 0.6794, 0.1608, 0.6816], ["O", 0.8924, 0.8606, 0.9762], ["Sn", 0.9073, 0.2305, 0.7877], ["Al", 0.5947, 0.1889, 0.5309], ["O", 0.0338, 0.0808, 0.4844], ["Al", 0.8613, 0.4242, 0.6992], ["Al", 0.7457, 0.3082, 0.9382], ["Al", 0.9656, 0.9771, 0.6049], ["O", 0.3106, 0.9952, 0.551], ["O", 0.5098, 0.5778, 0.603], ["O", 0.6954, 0.4734, 0.5646], ["O", 0.2563, 0.1935, 0.493], ["Al", 0.0039, 0.8595, 0.8035], ["O", 0.1814, 0.7605, 0.8794], ["O", 0.9832, 0.0241, 0.9036], ["O", 0.6873, 0.8391, 0.7868], ["O", 0.1919, 0.9428, 0.7156], ["O", 0.8117, 0.6212, 0.8065], ["O", 0.1345, 0.4323, 0.5061], ["O", 0.8804, 0.8833, 0.8342], ["Al", 0.3497, 0.2161, 0.7591], ["O", 0.1353, 0.9309, 0.8158], ["O", 0.4498, 0.0412, 0.72], ["O", 0.7187, 0.2465, 0.5011], ["O", 0.5299, 0.5513, 0.4948], ["O", 0.5422, 0.7517, 0.6505], ["O", 0.6721, 0.894, 0.5648], ["O", 0.9846, 0.8708, 0.6475], ["O", 0.1264, 0.4662, 0.7889], ["Al", 0.4041, 0.698, 0.6144], ["Al", 0.0461, 0.8978, 0.7041], ["O", 0.4724, 0.2455, 0.632], ["Al", 0.3916, 0.3473, 0.8444], ["O", 0.0729, 0.2454, 0.6453], ["O", 0.5254, 0.0786, 0.5644], ["O", 0.5768, 0.6196, 0.9844], ["Al", 0.5224, 0.5586, 0.8384], ["O", 0.4078, 0.4016, 0.9789], ["O", 0.6059, 0.4809, 0.798], ["O", 0.496, 0.258, 0.7375], ["Sn", 0.9402, 0.1897, 0.8904], ["Sn", 0.6479, 0.2831, 0.6374], ["O", 0.2217, 0.0832, 0.8605], ["O", 0.5973, 0.4289, 0.6678], ["O", 0.5742, 0.0821, 0.8847], ["O", 0.3109, 0.3173, 0.7968], ["O", 0.95, 0.884, 0.7525], ["O", 0.3234, 0.6756, 0.6613], ["O", 0.3463, 0.2772, 0.8902], ["O", 0.8878, 0.2357, 0.9522], ["O", 0.9349, 0.2787, 0.7254], ["Sn", 0.7612, 0.7527, 0.8399], ["Sn", 0.2556, 0.767, 0.9409], ["O", 0.3022, 0.0769, 0.7782], ["O", 0.9193, 0.8726, 0.5654], ["O", 0.2463, 0.6288, 0.7562], ["Al", 0.2391, 0.9095, 0.862], ["Al", 0.5693, 0.959, 0.5319], ["Sn", 0.6193, 0.1166, 0.742], ["Sn", 0.3353, 0.8255, 0.5303], ["Sn", 0.2149, 0.5719, 0.5291], ["Al", 0.9264, 0.2497, 0.6221], ["O", 0.9813, 0.5074, 0.7171], ["O", 0.2817, 0.5726, 0.9499], ["O", 0.8862, 0.4023, 0.8054], ["O", 0.4119, 0.8235, 0.7518], ["Sn", 0.8917, 0.7183, 0.6656], ["O", 0.0273, 0.2686, 0.8413], ["Sn", 0.386, 0.661, 0.7176], ["Sn", 0.5859, 0.9011, 0.6228], ["Sn", 0.4603, 0.5482, 0.9418], ["O", 0.4581, 0.0107, 0.6355]]}, "definitions": "The barrier for holes is the channel's valence edge less the insulator's, and that for electrons is the insulator's conduction edge less the channel's. By our own rule, the glass's valence edge passes over one filled level for every 20 anions, which in oxides usually puts it 0.2 to 0.7 eV under the highest, and with nitrogen can put it further. Its conduction edge passes over up to as many empty levels that are spread over fewer than ten atoms.", "notes_on_the_results": {"why_null": "Most of this design's stacks have no gap, so charge can cross their interfaces and pin the line-up. The mean barriers are left null, as are those of each stack with no gap."}, "run_times": ["r²SCAN and HSE06 on the channel's crystal in our DFT code (8 atoms): 41 s on 16 vCPUs (AMD EPYC).", "melt, quench and vibrations of the glass with PET-MAD, 6 runs (121 atoms): 2,527 to 3,013 s each on 4 vCPUs (AMD EPYC).", "r²SCAN relaxation of the glass in our DFT code, 6 runs (121 atoms): 102 to 208 s each on 16 vCPUs (AMD EPYC, Intel Xeon).", "levels of the glass in our DFT code, once with HSE06 and twice with dielectric-dependent PBE0, 6 runs (121 atoms): 276 to 430 s each on 16 vCPUs (AMD EPYC, Intel Xeon).", "melt and quench of the insulator on the channel with PET-MAD, 10 runs (243 atoms): 783 to 2,420 s each on 16 vCPUs (AMD EPYC, Intel Xeon).", "r²SCAN relaxation of the stack in our DFT code, 10 runs (243 atoms): 183 to 547 s each on 16 vCPUs (AMD EPYC, Intel Xeon)."]}